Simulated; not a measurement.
{"material": "amorphous Sb₁₇Ge₁₅Te₆₈", "family": "infrared chalcogenide glasses", "design": {"base": "Te", "second": "Ge", "second_percent": 15, "third": "Sb", "third_percent": 17, "fourth": null, "fourth_percent": 0}, "nominal_atomic_percent": {"Ge": 15.0, "Sb": 17.0, "Te": 68.0}, "method": "One cell of this glass, which learned potentials quenched from the melt and DFT then relaxed. One cell's values scatter about the glass's. The melts were cooled under a load, which was chosen to bring six trial glasses near their measured densities. So fast a quench leaves more disorder than a real glass has, and the composition may really crystallise or unmix. VASP then calculated the cells in r²SCAN+rVV10 at one k-point, without spin. A cell counts as relaxed if no force is over 0.15 eV/Å. A learned potential proposes how the ions follow a strain or a field, and directions in which it slides are pinned. That can leave one cell's modulus a fifth too high. The moduli are Voigt's averages, an upper bound. Neighbours are counted within 0.4 Å of the sum of their covalent radii but not across four-membered rings, and their means are over the atoms. The mean bond length averages each kind of bond's median. The formation energy is from the elements' crystals and molecules, whose runs had their own cutoff and k-meshes, with no correction. The electrons' responses are plain r²SCAN's. The spectrum is of independent electrons on a finer mesh, with the empty bands raised by HSE06's shift. Tauc's line is fitted where α is 100,000 to 400,000 per cm. The index is at 1550 nm, from that spectrum alone. The index leaves out the defects' absorption, below the Tauc gap or under 0.25 eV in r²SCAN. A nearly gapless cell's index can be a fifth from the others'.", "check_against_measurements": {"summary": "Against measurements on chalcogenide films and glasses, this method's mean error, and its root-mean-square error in a change, were: density 3% low and 4% (32 cases, and 1 with no value); Young's modulus 14% low and 20% (32 cases); index 7% high and 11% (18 cases); dielectric constant κ 4% high and 24% (8 cases, and 2 with no value); Tauc gap 22% low and 29% (27 cases). Over amorphous materials of all sorts, they were 1% high and 2% for 50 bond lengths, and 1% high and 13% for 53 coordination numbers. Between like materials the Tauc gap did no better than predicting no change. There were too few cases to judge dielectric constant κ. No formation energy or thermal conductivity was compared.", "properties": {"density": {"bar": "met", "least_change_taken_as_resolved": "10%"}, "Young's modulus": {"bar": "missed, with an error in a change of 20%, against a bar of 13% and 44% for predicting no change", "least_change_taken_as_resolved": "22%"}, "refractive index": {"bar": "missed, with an error in a change of 11%, against a bar of 3.5% and 22% for predicting no change", "least_change_taken_as_resolved": "13%"}, "mean bond length": {"bar": "missed, with an error in a change of 2.7% among films, against a bar of 2% and 22% for predicting no change", "least_change_taken_as_resolved": "4%"}, "mean coordination number": {"bar": "missed, with an error in a change of 13% (15% among films), against a bar of 10% and 69% for predicting no change", "least_change_taken_as_resolved": "17%"}}, "failed": {"Tauc gap, between like materials": "an error in a change of 29%, against a bar of 9% and 24% for predicting no change"}}, "atoms_in_the_cell": {"Ge": 15, "Sb": 16, "Te": 66}, "density_g_per_cm3": 5.706, "youngs_modulus_gpa": 20.894, "mean_coordination": 2.66, "mean_bond_length_angstrom": 2.814, "formation_energy_ev_per_atom": 0.04, "bulk_modulus_gpa": 18.21, "shear_modulus_gpa": 7.982, "failures": [], "structure_from_the_learned_potential": {"cubic_cell_side_angstrom": 14.788, "positions_angstrom": {"Ge": [[14.057, 3.043, 3.616], [7.532, 14.539, 14.25], [11.449, 1.372, 5.808], [10.265, 12.238, 1.407], [14.477, 3.706, 6.994], [12.041, 9.508, 3.603], [10.336, 11.686, 7.493], [1.185, 11.024, 4.244], [3.328, 5.384, 7.757], [0.58, 12.496, 10.881], [4.744, 8.46, 2.216], [14.118, 10.465, 7.905], [5.694, 2.843, 0.805], [4.44, 2.128, 5.89], [8.985, 8.06, 1.683]], "Sb": [[2.597, 1.116, 10.316], [13.091, 0.987, 12.011], [0.678, 8.297, 1.481], [1.726, 0.008, 14.147], [7.06, 5.431, 5.486], [6.69, 6.591, 13.72], [7.688, 12.849, 11.11], [1.935, 4.411, 0.303], [5.53, 14.141, 3.442], [12.09, 6.462, 0.184], [12.24, 0.648, 1.14], [13.418, 9.011, 11.441], [2.423, 8.9, 10.39], [2.401, 13.588, 6.541], [10.645, 5.23, 7.519], [7.126, 9.064, 8.145]], "Te": [[14.775, 8.672, 4.288], [2.042, 4.075, 5.916], [4.964, 0.333, 0.717], [9.045, 3.291, 6.348], [12.334, 12.516, 3.069], [0.905, 2.254, 12.582], [9.012, 10.387, 2.83], [5.599, 11.394, 9.319], [6.887, 11.943, 13.689], [11.572, 0.37, 8.611], [10.06, 14.264, 12.556], [0.319, 14.742, 9.22], [14.536, 3.976, 9.582], [12.795, 11.665, 10.003], [2.497, 4.922, 10.116], [3.03, 5.892, 2.433], [3.594, 11.309, 5.205], [14.026, 13.505, 13.564], [11.112, 8.019, 9.499], [8.791, 14.286, 1.886], [6.862, 1.682, 4.309], [8.075, 10.833, 6.096], [6.014, 10.96, 2.095], [4.605, 0.379, 7.99], [5.341, 7.975, 5.498], [12.913, 5.403, 5.781], [0.116, 0.971, 1.981], [5.733, 4.326, 7.783], [10.507, 13.606, 5.238], [3.71, 11.729, 0.551], [4.473, 3.937, 13.598], [10.824, 11.757, 13.705], [11.619, 2.984, 9.578], [11.99, 2.724, 14.01], [14.468, 12.643, 5.583], [1.578, 6.739, 13.438], [4.873, 9.962, 11.66], [9.033, 7.368, 6.228], [6.393, 13.075, 6.542], [9.197, 10.031, 9.927], [1.983, 11.245, 8.839], [14.247, 1.335, 5.862], [1.089, 11.585, 1.646], [4.873, 3.717, 3.159], [3.281, 13.624, 11.879], [8.683, 1.708, 10.841], [1.072, 10.077, 12.609], [8.851, 14.498, 7.802], [14.255, 5.625, 1.813], [13.818, 6.045, 12.487], [6.217, 0.493, 11.446], [8.99, 8.369, 13.926], [8.302, 3.044, 0.575], [14.518, 7.915, 9.044], [12.964, 9.17, 0.346], [10.842, 6.747, 2.925], [10.369, 6.038, 11.303], [3.158, 7.925, 7.196], [4.439, 8.212, 14.289], [8.14, 3.817, 12.693], [2.928, 0.407, 4.186], [11.738, 9.546, 6.382], [6.232, 7.326, 10.912], [11.42, 2.532, 3.126], [6.849, 6.734, 2.281], [8.086, 5.314, 9.805]]}}, "structure_relaxed_by_dft": {"cubic_cell_side_angstrom": 14.94, "positions_angstrom": {"Ge": [[14.083, 2.956, 3.653], [7.549, 14.842, 14.667], [11.442, 1.365, 6.077], [10.312, 12.367, 1.543], [14.483, 3.536, 7.103], [12.164, 9.734, 3.827], [10.53, 12.034, 7.698], [1.071, 11.192, 4.181], [3.267, 5.257, 7.776], [0.874, 12.552, 10.692], [4.83, 8.586, 2.474], [14.3, 10.536, 7.928], [5.625, 3.071, 1.023], [4.506, 2.006, 6.006], [8.951, 7.968, 1.584]], "Sb": [[2.961, 1.207, 10.253], [13.931, 1.185, 11.793], [0.548, 8.417, 1.407], [2.102, 14.58, 14.083], [7.095, 5.49, 5.511], [6.547, 6.809, 13.92], [7.776, 12.994, 11.727], [1.811, 4.567, 0.234], [5.382, 14.329, 3.442], [12.187, 6.474, 0.005], [12.727, 0.747, 0.874], [13.548, 9.098, 11.517], [2.454, 8.806, 10.339], [2.577, 13.591, 6.683], [10.716, 5.434, 7.405], [7.527, 9.278, 8.731]], "Te": [[14.788, 8.838, 4.258], [1.98, 3.648, 6.144], [4.92, 0.542, 0.829], [8.989, 3.382, 6.601], [12.34, 12.531, 3.274], [1.448, 2.294, 12.636], [9.037, 10.302, 2.865], [5.609, 11.355, 9.207], [6.785, 12.26, 14.243], [11.545, 0.593, 8.756], [10.114, 14.35, 12.838], [0.719, 14.902, 9.067], [14.388, 3.981, 9.702], [13.199, 11.894, 9.931], [2.357, 4.929, 10.135], [2.874, 5.92, 2.508], [3.511, 11.216, 4.955], [14.458, 13.635, 13.235], [11.011, 8.284, 9.691], [8.861, 14.427, 2.091], [6.815, 1.644, 4.369], [8.456, 10.744, 6.391], [6.348, 10.904, 2.652], [4.849, 0.169, 7.971], [5.675, 8.129, 6.111], [13.0, 5.179, 5.639], [0.43, 1.387, 1.643], [5.696, 4.272, 7.797], [10.458, 13.772, 5.466], [3.241, 12.113, 0.636], [4.495, 4.157, 13.907], [11.0, 11.904, 14.038], [11.512, 3.25, 9.622], [12.296, 2.586, 13.711], [14.657, 12.68, 5.848], [1.757, 7.02, 13.572], [4.843, 10.125, 11.636], [9.282, 7.363, 5.756], [6.677, 12.944, 6.455], [9.446, 10.47, 10.546], [2.051, 11.03, 8.561], [14.195, 1.185, 5.866], [0.669, 11.824, 1.617], [4.625, 3.834, 3.358], [3.589, 13.715, 11.71], [8.863, 1.878, 11.356], [1.156, 10.184, 12.484], [8.742, 14.492, 7.804], [14.306, 5.708, 1.742], [14.188, 6.243, 12.464], [6.383, 0.555, 11.507], [8.84, 8.604, 14.04], [8.258, 3.261, 0.909], [14.631, 8.029, 9.096], [13.048, 9.209, 0.203], [10.846, 6.549, 2.611], [10.376, 6.207, 11.423], [3.068, 7.722, 6.865], [4.465, 8.607, 14.648], [8.307, 3.988, 13.174], [2.807, 0.346, 4.342], [11.969, 9.678, 6.547], [6.174, 7.415, 11.051], [11.58, 2.425, 2.865], [6.801, 6.748, 2.342], [8.089, 5.38, 10.054]]}}, "run_times": ["melt and quench on a learned NEP in LAMMPS, and an anneal on PET-MAD-S 1.6, 6 runs (97 to 103 atoms): 1,008 to 1,525 s each on 4 vCPUs (AMD EPYC).", "r²SCAN+rVV10 relaxation in VASP, 5 runs (97 to 103 atoms): 887 to 2,025 s each on 16 vCPUs (AMD EPYC, Intel Xeon).", "r²SCAN response to a field in VASP (97 atoms): 4,030 s on 16 vCPUs (AMD EPYC).", "r²SCAN+rVV10 force constants in VASP (97 atoms): 568 s on 16 vCPUs (AMD EPYC).", "r²SCAN+rVV10 elastic constants in VASP, 5 runs (97 to 103 atoms): 1,242 to 1,749 s each on 16 vCPUs (AMD EPYC).", "HSE06 levels in VASP, 3 runs (97 to 103 atoms): 169 to 275 s each on 16 vCPUs (AMD EPYC).", "r²SCAN optical spectrum in VASP, 3 runs (97 to 103 atoms): 714 to 906 s each on 16 vCPUs (AMD EPYC).", "r²SCAN response to a field in VASP, with no result, 2 runs: 132 to 10,755 s each on 16 vCPUs (AMD EPYC)."]}